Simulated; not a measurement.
{"formula": "HoIr2", "space_group": "Fd-3m", "property": "Mössbauer parameters", "of": {"nucleus": "193Ir"}, "method": {"name": "r²SCAN", "program": "our DFT code", "known_error": "These runs use's own PAW data, which differ from the ground state's."}, "notes": ["Spin–orbit coupling is left out, which can move the gradients at and beside Ir. In our tests it moved some heavy elements' by next to nothing, and Bi's in Bi₂Se₃ by over half.", "The remaining notes are on the crystal's structure and ground state.", "Ho is calculated as trivalent, with its 4f electrons held in the core, so their moment and levels are left out. Its PAW file is pslibrary's, regenerated with an added f projector that was set by agreement with VASP.", "The ground state's values with spin–orbit coupling are our DFT code's without it, plus the changes that VASP finds in r²SCAN, since our DFT code can't add it with our PAW files that hold 4f electrons in the core."], "values": {"sites": {"Ir": {"isomer_shift_mm_per_s": 1.07, "quadrupole_splitting_mm_per_s": -3.43, "Vzz_1e21_V_per_m2": -22.2, "asymmetry": 0, "Vzz_axis": "along ⟨111⟩"}}}, "structure": {"origin_choice": 2, "cell": {"a": 7.507}, "sites": [["Ho", "8a", 0.125, 0.125, 0.125], ["Ir", "16d", 0.5, 0.5, 0.5]], "relaxed_in": "r²SCAN", "starting_structure": "a measured one from the Crystallography Open Database"}, "ground_state": {"method": "r²SCAN", "program": "our DFT code", "energy_above_hull_meV_per_atom": 0, "magnetic_order_without_4f_moments": "none"}, "notes_on_the_results": {"notes": ["The parameters are for atoms at rest. Velocities are for the γ ray of 73 keV. The splitting has the sign of eQVzz, for the ground level's tabulated quadrupole moment Q of +751 mb (Stone, IAEA, INDC(NDS)-0833, 2021).", "By Löwdin's projections in our DFT code, Ir's d orbitals hold 7.97 electrons, and dxy + dx²−y² − (dxz + dyz)/2 − dz² is +0.25, with z along the axis of Vzz. These counts move charge from anions to cations, so they compare only between sites with like neighbours, and to about 0.03 electron. A positive imbalance makes Vzz more positive, but uneven p orbitals, which aren't counted, often outweigh it.", "The isomer shift is against Ir metal, from the density at the nucleus by a straight line that is fitted to the measured shifts of 7 sites. So few sites make the known error itself unsure, and five of them are complex ions, which we calculated in salts of our own choice. Any hyperfine field from the 4f moments of Ho is left out.", "The remaining notes are on the crystal's structure and ground state.", "Spin–orbit coupling takes the ground state's density of states at the Fermi level from 0.52 to 0.64 per eV per atom."]}, "run_times": {"this_property": ["Our DFT code, r²SCAN single point with electric field gradients (6 atoms, 16×16×16 k-mesh): 21 s on 4 vCPUs (Intel Xeon).", "Our DFT code, r²SCAN single point with electric field gradients on a coarser k-mesh as a check (6 atoms, 12×12×12 k-mesh): 30 s on 4 vCPUs (Intel Xeon).", "Our DFT code, r²SCAN single point (6 atoms, 1,024 k-points): 8 s on 4 vCPUs (AMD EPYC).", "Together these used 3.9 vCPU-minutes."]}}